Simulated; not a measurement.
{"formula": "Ba4O3", "space_group": "P-43m", "property": "point defect", "of": {"defect": "F on O's site"}, "method": {"name": "r²SCAN+rVV10 supercell at one k-point, searched from several starting structures in PBEsol, relaxed in VASP, given its energies by single points in our DFT code, corrected for its size, and set against HSE06's band edges", "program": "VASP 6.6.1 for the supercells' structures, with our DFT code for their energies, our DFT code for the band edges and the permittivity, and pydefect 0.10.1 for the correction", "known_error": "Twenty donors' levels were 0.15 eV from measured ones on average, but the seven deeper than 0.1 eV were 0.4 off and the worst 1.4; formation energies were 0.5 eV off for Schottky and Frenkel pairs, nearly all in halides, and a like calculation of neutral oxygen vacancies was 0.8 eV off. All those tests but the oxygen vacancies' had VASP's energies for the supercells, and not our DFT code's. The cells weren't relaxed again in our DFT code, which would usually change the energies only slightly. A capture's relaxation and emission peak are more sensitive to that."}, "notes": ["Charges from +1 to −3 were calculated, in a supercell of 56 atoms whose images lie 12.1 Å apart. There, at one mean-value k-point, away from Γ, VASP relaxed 19 defect structures with PBEsol, and then, with r²SCAN+rVV10, the best at each charge that the defect held. A relaxation stops, often at its first step in the second functional, once it is predicted to gain under 4 meV more in the first or 8 meV in the second, and that gain is counted. One that runs out of steps may have up to 50 meV left. The size correction (after Kumagai and Oba) uses a static permittivity of 18.0, from our DFT code's perturbation theory with r²SCAN. That functional gives this crystal a direct gap of only 0.55 eV, so the permittivity is a rough one, from a coarse k-mesh that avoids the points of high symmetry."], "caution": "Some of these results are doubtful; see the notes after them.", "values": {"host_band_gap_eV": 0.45, "stable_charges": [1, 0, -1], "transition_levels": [{"charges": "+1/0", "above_valence_band_eV": 0.29, "below_conduction_band_eV": 0.16}, {"charges": "0/-1", "above_valence_band_eV": 0.42, "below_conduction_band_eV": 0.03}], "formation_energy_with_fermi_level_at_valence_band_top_eV": {"+1": -0.01, "0": 0.28, "-1": 0.71, "-2": 1.29}, "formation_energy_with_fermi_level_in_mid_gap_eV": 0.22, "growth_for_these_energies": {"favours_the_defect": "most", "chemical_potentials_from_elements_at_0_K_eV": {"F": -6.33, "O": -5.66}, "in_equilibrium_with": ["the phases into which the crystal would decompose, in its place", "elemental Ba", "solid BaO from the Materials Project", "solid BaF₂ from the Materials Project"]}, "unpaired_electrons": {"+1": 0, "0": 1, "-1": 2}, "capture_of_a_carrier": {"charge_before": 0, "captures": "hole", "zero_phonon_line_eV": 0.29, "relaxation_energy_eV": 0.06, "mean_phonon_energy_meV": null, "huang_rhys_factor": null, "classical_barrier_to_nonradiative_capture_eV": null, "emission_peak_if_radiative_eV": 0.23, "emission_width_at_300_K_eV": 0.13}}, "structure": {"cell": {"a": 6.029}, "sites": [["Ba", "4e", 0.2673, 0.2673, 0.2673], ["O", "3c", 0, 0.5, 0.5]], "relaxed_in": "r²SCAN+rVV10", "starting_structure": "a calculated one from the Alexandria database"}, "ground_state": {"method": "r²SCAN+rVV10", "program": "our DFT code", "energy_above_hull_meV_per_atom": 123, "magnetic_order": "none"}, "notes_on_the_results": {"notes": ["Aligned by the mean electrostatic potential, HSE06's valence-band top lies 0.08 eV below r²SCAN+rVV10's, and its conduction-band bottom 0.03 eV above r²SCAN+rVV10's, whose gap is 0.35 eV with the supercell's settings. Unless it is said below, a deep level stays put while those edges move, so its depth changes by that edge's shift.", "The formation energies and levels are from single points in our DFT code with r²SCAN+rVV10, at the same k-point, on the structures that VASP relaxed: the perfect cell's and the defect's at charges of +1, 0, −1 and −2. The elements' energies are our DFT code's too, as the chemical potentials are. The structures, the spins, the orbitals that decide which states count and the relaxation that follows a capture are VASP's. So are r²SCAN's own gap and band edges above.", "At a charge of +1, it has 4 Ba at 2.67 Å, where O had 4 Ba at 2.56 Å. At a charge of 0, with one unpaired electron, it has 4 Ba at 2.58 to 2.81 Å, where O had 4 Ba at 2.56 Å. At a charge of −1, with two unpaired electrons and 41% of the atoms' spin on three Ba, it has 5 Ba at 2.64 to 3.15 Å and 2 O at 3.10 Å, where O had 4 Ba at 2.56 Å (of which 1 Ba is now 4.99 Å away), and lies 2.1 Å off the site.", "These energies put the crystal 123 meV per atom above its competing phases of other formulas, so it is taken as level with them, which narrows the chemical potentials' range or fixes them.", "At a charge of 0 the defect can capture a hole from the valence-band top, which frees 0.29 eV. The atoms then move, by 3.5 amu^½ Å in mass-weighted distance, and give 0.06 eV to phonons, so the emission peaks at 0.23 eV. Of that relaxation, 0.03 eV is the correction for the cell's size, mostly for the ions' polarisation beyond it. The motion and its forces are only those within the cell. They relax too little within the cell for the phonons' energy to be told from noise, but by a classical estimate the band is 0.13 eV wide at half its height at 300 K. As it came, that energy is 49 meV, for a Huang–Rhys factor of 1.2, which is only for information. The two states' parabolas cross 0.21 eV up, which is the classical barrier to capture without light. Any error in HSE06's gap passes into these energies. With so little relaxation the barrier can't be told from noise either. In our tests in GaN, this method's emission peaks were 0.15 to 0.9 eV too low.", "F₂ and O₂ are taken as no richer than at 1000 K and 1 bar, and all else is at 0 K. With the Fermi level less than 0.01 eV above the valence-band top its energy is below zero, so it would form until it had pushed the Fermi level back. No growth is in equilibrium with so unstable a crystal. Its own atoms' chemical potentials are on average 0.12 eV higher than those that are used, and one element's may be many times that, which would shift the formation energies, but not the levels.", "At a charge of −2, where it isn't stable, the last carriers may be the band's own, which only so small a cell holds near the defect. The level (0/−1) lies inside r²SCAN's own conduction band, and would leave the gap if it moved with that edge to HSE06's. The level (0/−1) lies so near the conduction-band bottom that the charge −1 may not be stable. The charge 0 is stable by only 0.07 eV, which is within this method's error, so it may not be stable at all. Each charge's spin was chosen at a k-point that splits degenerate levels, and in PBEsol unless another came close there, so a higher one may be the true one. At a charge of −1 it has moved so far that it is really an interstitial beside a vacancy. Only the nearest neighbours are listed, so longer bonds may be left out.", "The remaining notes are on the crystal's structure and ground state.", "Another structure of this formula, one from Alexandria in space group R-3m, lies 79 meV per atom below the crystal.", "In r²SCAN+rVV10, a gap as narrow as this crystal's is often half the real one, or less."]}, "run_times": {"this_property": ["Our DFT code, r²SCAN single point, 2 runs (7 atoms): 7 s (54 k-points) and 9 s (256 k-points) on 4 vCPUs (AMD EPYC).", "Our DFT code, r²SCAN single point with band energies, 3 runs (7 atoms, 5×5×5 k-mesh): from 8 s (bands at 10 k-points) to 16 s (bands at 28 k-points) on 4 vCPUs (AMD EPYC), summing to 38 s.", "Our DFT code, HSE06 single point with band energies (7 atoms, 5×5×5 k-mesh, bands at 3 k-points): 62 s on 16 vCPUs (Intel Xeon).", "Our DFT code, r²SCAN single point with band energies (7 atoms, 5×5×5 k-mesh, bands at 4 k-points): 5 s on 4 vCPUs (Intel Xeon).", "Our DFT code, r²SCAN DFPT permittivity and Born charges with their ground state (7 atoms, 54 k-points): 60 s on 4 vCPUs (Intel Xeon).", "Our DFT code, r²SCAN DFPT Γ-point phonons with their ground state (7 atoms, 54 k-points): 5.2 min on 4 vCPUs (Intel Xeon).", "pydefect, finite-size charge corrections, 22 runs: 2 to 3 s each on 4 vCPUs, summing to 52 s.", "Our DFT code, r²SCAN+rVV10 single point, 5 runs (56 atoms, 1 k-point): from 72 s (charged cell) to 7.6 min (spin-polarised, charged cell) on 4 vCPUs (Intel Xeon), summing to 18 min.", "Our DFT code, r²SCAN+rVV10 single point with band energies (7 atoms, 5×5×5 k-mesh, bands at 4 k-points): 7 s on 4 vCPUs (Intel Xeon).", "Its runs, timed or not, include those on the perfect crystal, and any on an element, but not those behind its hull of competing phases."]}}